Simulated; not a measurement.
{"formula": "CrPt9Sb2", "space_group": "P4/mmm", "property": "electric field gradients and quadrupole couplings", "method": {"name": "r²SCAN", "program": "dft", "known_error": "These runs use the DFT code's usual PAW data, as the ground state did."}, "notes": ["The gradients are for atoms at rest. Vzz is the tensor's principal value of largest size. A coupling is the size of eQVzz/h, for the isotope's tabulated quadrupole moment Q (Stone, IAEA, INDC(NDS)-0833, 2021). A site's number counts its element's sites in the structure's order.", "Spin–orbit coupling is left out, which can move the gradients at and beside Pt and Sb. In our tests it moved some heavy elements' by next to nothing, and Bi's in Bi₂Se₃ by over half.", "The gradients are those of the magnetic state, whose order, uneven filling of the orbitals or slight distortion can give a site a gradient or an asymmetry that the structure's symmetry forbids. Where it makes a site's atoms differ, the largest is given. An NQR line leaves out the hyperfine field of that order, which would split it.", "The remaining notes are on the crystal's structure and ground state.", "r²SCAN puts the magnetic metals Cr, Fe and Co too low in energy beside many of their compounds, so one that has been made can seem unstable, most of all where that element is among its competing phases.", "r²SCAN can give a metal moments that are too large, or that the real one lacks, and can choose the wrong order."], "caution": "Some of these results are doubtful; see the notes after them.", "values": {"sites": {"Cr": {"Vzz_1e21_V_per_m2": -3.64, "asymmetry": 0.0, "isotope": "53Cr", "quadrupole_coupling_size_MHz": 13.2, "highest_NQR_line_MHz": 6.6}, "Pt1": {"Vzz_1e21_V_per_m2": -4.43, "asymmetry": 0.0, "Vzz_axis": "along c"}, "Pt2": {"Vzz_1e21_V_per_m2": -18.7, "asymmetry": 0.04, "Vzz_axis": "at right angles to c"}, "Pt3": {"Vzz_1e21_V_per_m2": -20.3, "asymmetry": 0.0, "Vzz_axis": "along c"}, "Pt4": {"Vzz_1e21_V_per_m2": -10.1, "asymmetry": 0.17, "Vzz_axis": "at right angles to c"}, "Sb": {"Vzz_1e21_V_per_m2": 1.34, "asymmetry": 0.0, "isotope": "121Sb", "quadrupole_coupling_size_MHz": 17.6, "highest_NQR_line_MHz": 5.28}}}, "structure": {"cell": {"a": 3.981, "c": 12.174}, "sites": [["Cr", "1a", 0, 0, 0], ["Pt", "1c", 0.5, 0.5, 0], ["Pt", "2e", 0, 0.5, 0.5], ["Pt", "2h", 0.5, 0.5, 0.3362], ["Pt", "4i", 0, 0.5, 0.1599], ["Sb", "2g", 0, 0, 0.3195]], "relaxed_in": "r²SCAN", "starting_structure": "a calculated one from the Alexandria database"}, "ground_state": {"method": "r²SCAN", "program": "dft", "energy_above_hull_meV_per_atom": 77, "magnetic_order": "antiferromagnetic", "kind_of_order_is_decided_in_this_method": false}, "notes_on_the_results": {"notes": ["By Löwdin's projections in the DFT code, Pt2's d orbitals hold 9.09 electrons, and dxy + dx²−y² − (dxz + dyz)/2 − dz² is +0.04, with z along the axis of Vzz; Pt3's d orbitals hold 9.10 electrons, and dxy + dx²−y² − (dxz + dyz)/2 − dz² is −0.02, with z along the axis of Vzz; Pt4's d orbitals hold 9.06 electrons, and dxy + dx²−y² − (dxz + dyz)/2 − dz² is +0.02, with z along the axis of Vzz. These counts move charge from anions to cations, so they compare only between sites with like neighbours, and to about 0.03 electron. A positive imbalance makes Vzz more positive, but uneven p orbitals, which aren't counted, often outweigh it.", "The gradient at Pt1, Pt2, Pt3 and Pt4 is what is left of large parts that cancel.", "At Cr and Sb, a coarser mesh of k-points may change the gradient by up to a quarter, or by 0.04 × 10²¹ V/m² where it is small.", "We haven't compared a gradient at Pt1, Pt2, Pt3 and Pt4 with measurement, so the known error doesn't cover it.", "The remaining notes are on the crystal's structure and ground state.", "The magnetic order is undecided, since the lowest states are too close to rank with confidence."]}, "run_times": {"this_property": ["r²SCAN single point with electric field gradients (24 atoms, 512 k-points, spin-polarised): 2.2 min on 16 vCPUs (Intel Xeon).", "r²SCAN single point with electric field gradients on a coarser k-mesh as a check (24 atoms, 242 k-points, spin-polarised): 84 s on 16 vCPUs (Intel Xeon).", "r²SCAN single point (24 atoms, 242 k-points, spin-polarised): 1.8 min on 16 vCPUs (Intel Xeon).", "Together these used 87 vCPU-minutes."]}}